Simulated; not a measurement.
{"formula": "AgZn2AlSe4", "space_group": "I-42m", "property": "Seebeck coefficient against doping and temperature", "of": {"carriers": "holes"}, "method": {"name": "Boltzmann equation at a constant relaxation time, on HSE06's bands with spin–orbit coupling, as our own script fitted them to its levels and r²SCAN's", "program": "The DFT code and BoltzTraP2 26.3.1"}, "notes": ["BoltzTraP2 interpolated the bands from 136 k-points that symmetry leaves distinct, and misses further points near the edges by about 2 meV.", "Each mass is that of one parabolic band with as many holes and the same conductivity or Seebeck coefficient.", "The values without an axis are for grains of all orientations side by side.", "While one sign of carrier conducts, the coefficient depends on how the relaxation time changes with energy, and not on its length. The second set of values has scattering in proportion to the density of states, which in doped crystals missed measurements by more, nearly always falling short, and sometimes had the wrong sign.", "Doping only moves the Fermi level in the static crystal's bands, which is crude at 10²¹ per cm³. Phonon drag and polarons are left out, and whether the crystal can be so doped or so heated isn't calculated.", "The remaining notes are on the crystal's structure and ground state.", "r²SCAN puts Cu's and Ag's filled d levels too high, so such a compound's gap is typically 0.6 to 1.1 eV too narrow, and can close."], "caution": "Some of these results are doubtful; see the notes after them.", "values": {"net_doping_per_cm3": [1e+18, 1e+19, 1e+20, 1e+21], "seebeck_coefficient_microvolt_per_K": {"300 K": [496, 306, 155, 63], "600 K": [642, 445, 261, 119], "900 K": [723, 525, 331, 163]}, "seebeck_coefficient_with_scattering_by_density_of_states_microvolt_per_K": {"300 K": [385, 198, 68, 3], "600 K": [520, 325, 148, 28], "900 K": [606, 408, 218, 69]}, "seebeck_coefficient_by_axis_microvolt_per_K": {"a": {"300 K": [511, 320, 159, 61], "600 K": [645, 448, 261, 117], "900 K": [723, 525, 332, 163]}, "c": {"300 K": [472, 284, 148, 67], "600 K": [637, 440, 260, 123], "900 K": [721, 524, 331, 162]}}, "conductivity_over_relaxation_time_1e18_per_ohm_m_s": {"300 K": [0.035, 0.34, 3.0, 23], "600 K": [0.027, 0.27, 2.6, 20], "900 K": [0.021, 0.21, 2.0, 16]}, "conductivity_over_relaxation_time_by_axis_1e18_per_ohm_m_s": {"a": {"300 K": [0.031, 0.31, 3.0, 22], "600 K": [0.026, 0.26, 2.5, 19], "900 K": [0.02, 0.2, 2.0, 16]}, "c": {"300 K": [0.042, 0.4, 3.1, 24], "600 K": [0.029, 0.28, 2.7, 21], "900 K": [0.022, 0.22, 2.1, 17]}}, "fermi_level_below_the_valence_band_top_eV": {"300 K": [-0.08, -0.01, 0.07, 0.22], "600 K": [-0.23, -0.11, 0.01, 0.19], "900 K": [-0.43, -0.25, -0.07, 0.14]}, "conductivity_mass_in_electron_masses": {"300 K": [0.81, 0.83, 0.93, 1.2], "600 K": [1.0, 1.0, 1.1, 1.4], "900 K": [1.4, 1.4, 1.4, 1.7]}, "seebeck_mass_in_electron_masses": {"300 K": [1.0, 1.1, 1.4, 2.1], "600 K": [1.6, 1.6, 1.7, 2.2], "900 K": [2.0, 2.0, 2.0, 2.3]}, "highest_power_factor_over_relaxation_time_1e10_W_per_m_K2_s": {"300 K": 9.1, "600 K": 28, "900 K": 43}, "doping_at_that_power_factor_per_cm3": {"300 K": 5e+20, "600 K": 9e+20, "900 K": 1e+21}, "seebeck_coefficient_at_that_power_factor_microvolt_per_K": {"300 K": 82, "600 K": 125, "900 K": 163}, "with_a_coefficient_of_at_least_100_microvolt_per_K": {"highest_power_factor_over_relaxation_time_1e10_W_per_m_K2_s": {"300 K": 9.0}, "doping_at_that_power_factor_per_cm3": {"300 K": 3e+20}, "seebeck_coefficient_at_that_power_factor_microvolt_per_K": {"300 K": 101}}, "gap_of_these_bands_eV": 2.15}, "structure": {"cell": {"a": 5.813, "c": 11.202}, "sites": [["Ag", "2a", 0, 0, 0], ["Zn", "4d", 0, 0.5, 0.25], ["Al", "2b", 0, 0, 0.5], ["Se", "8i", 0.2328, 0.2328, 0.3714]], "relaxed_in": "r²SCAN", "starting_structure": "a calculated one, made by putting other elements into a structure from the Materials Project or the Crystallography Open Database and relaxing it with the learned potential PET-OMat"}, "ground_state": {"method": "r²SCAN", "program": "dft", "energy_above_hull_meV_per_atom": 10, "magnetic_order": "none"}, "notes_on_the_results": {"notes": ["The bands are r²SCAN's, corrected by a fit to HSE06's own levels at 46 k-points. Near the edges the fit misses a point that is left out of it by about 2 meV, on average.", "The bands have a gap of 2.15 eV, against a gap of 1.60 eV in r²SCAN with spin–orbit coupling.", "Within 0.3 eV of their top, the valence bands have maxima at Γ (one valley) and at Γ (one valley, 0.08 eV lower).", "The highest power factor is sought among the dopings of 10¹⁷ to 10²¹ per cm³ that give the coefficient the carriers' own sign, and leave the Fermi level within 0.5 eV of the gap. At 900 K it is still rising at one of those limits. At 300 K its coefficient is under 100 μV/K in size, so the carriers' own conduction of heat would leave a poor thermoelectric."], "on_the_method": {"known_error": "In our only tests with gaps over 1 eV in r²SCAN, on three oxides and TiCoSb, whose gaps reach 2.2 eV, it fell short of all 14 measured coefficients, typically by a third."}}, "run_times": {"this_property": ["r²SCAN+SOC single point with band energies, 4 runs (8 atoms, 75 k-points): from 13 s (bands at 27 k-points) to 27 s (bands at 72 k-points) on 16 vCPUs (AMD EPYC), summing to 75 s.", "r²SCAN+SOC single point with band energies, 3 runs (8 atoms, 75 k-points): from 18 s to 23 s (both of those: bands at 3 k-points) on 4 vCPUs (AMD EPYC), summing to 61 s.", "Gaussian-process model of a hybrid's correction to the bands, 3 runs: 1 s each on 4 vCPUs (AMD EPYC), summing to 3 s.", "HSE06+SOC single point with band energies, 2 runs (8 atoms, 16 k-points, light settings): 3.4 min (bands at 18 k-points) and 3.9 min (bands at 23 k-points) on 16 vCPUs (AMD EPYC).", "BoltzTraP2, band interpolation and Boltzmann transport (8 atoms, 10 bands, 136 irreducible k-points): 8 s on 4 vCPUs (AMD EPYC).", "BoltzTraP2, band interpolation and search for valleys (8 atoms, 10 bands, 136 irreducible k-points): 8 s on 4 vCPUs (AMD EPYC).", "Together these used 2.4 vCPU-hours."]}}